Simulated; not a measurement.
{"formula": "K2S2O6", "space_group": "P321", "property": "effective masses", "method": {"name": "r²SCAN without spin–orbit coupling or phonons, as the bare bands' conductivity masses, averaged over each edge's carriers at 300 K", "program": "The DFT code and BoltzTraP2 26.3.1", "known_error": "We have no test on bands as narrow as its holes', whose masses depend strongly on the functional, and whose real carriers often hop as small polarons, while in our tests the electrons' masses of 12 semiconductors were 8% off HSE06's."}, "notes": ["A carrier's mass is the harmonic mean over directions.", "The distance to the next band is the least at one k-point, among the states within 0.1 eV of the edge.", "Values are capped at 50 mₑ. A heavier mass is only rough, and the interpolation's noise can make it far too light.", "The remaining notes are on the crystal's structure and ground state.", "The gap in r²SCAN is typically 20 to 30% too narrow, by our tests."], "structure": {"cell": {"a": 9.767, "c": 6.305}, "sites": [["K", "3e", 0.2902, 0, 0], ["K", "3f", 0.616, 0, 0.5], ["S", "2c", 0, 0, 0.3261], ["S", "2d", "1/3", "2/3", 0.2378], ["S", "2d", "1/3", "2/3", 0.8942], ["O", "6g", 0.0257, 0.8702, 0.7345], ["O", "6g", 0.1672, 0.6005, 0.8382], ["O", "6g", 0.2073, 0.5088, 0.2984]], "relaxed_in": "r²SCAN", "starting_structure": "a measured one from the Crystallography Open Database"}, "values": {"electron_mass_mₑ": 2.3, "electron_masses_by_direction_mₑ": {"in the ab plane": 3.1, "along c": 1.5}, "electron_density_of_states_mass_mₑ": 2.6, "effective_density_of_conduction_states_at_300_K_per_cm3": 1e+20, "conduction_bottom_at": "A", "distance_to_the_next_conduction_band_eV": 0.09, "hole_mass_mₑ": 3.1, "hole_masses_by_direction_mₑ": {"in the ab plane": "over 50", "along c": 1.0}, "hole_density_of_states_mass_mₑ": 9.9, "effective_density_of_valence_states_at_300_K_per_cm3": 7.8e+20, "valence_top_at": "A", "distance_to_the_next_valence_band_eV": 0.0}, "ground_state": {"method": "r²SCAN", "program": "dft", "energy_above_hull_meV_per_atom": 27, "magnetic_order": "none"}, "notes_on_the_results": {"notes": ["Holes, whose edge lies at A: 580 mₑ in the ab plane and 1.03 along c, with a harmonic mean of 3.08. Their density-of-states mass, with all bands and valleys, is 9.90 mₑ. At the edge's own wavevector, the next band lies 0.01 eV lower. Among the states within 0.1 eV of the edge, that vertical distance falls to zero."]}, "run_times": {"this_property": ["r²SCAN single point with band energies, 5 runs (30 atoms, 36 k-points): from 17 s (bands at 24 k-points) to 99 s (bands at 320 k-points) on 16 vCPUs (AMD EPYC), summing to 5.1 min.", "r²SCAN single point with band energies (30 atoms, 36 k-points, bands at 1 k-point): 27 s on 4 vCPUs (AMD EPYC).", "BoltzTraP2, band interpolation and Boltzmann transport (30 atoms, 12 bands, 293 irreducible k-points): 4 s on 4 vCPUs (AMD EPYC).", "Together these used 84 vCPU-minutes."]}}